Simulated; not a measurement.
{"formula": "NiGe", "space_group": "P6_3/mmc", "property": "orbital make-up of the electronic states", "method": {"name": "r²SCAN, with Löwdin's projections of the states", "program": "our DFT code", "known_error": "In our tests on 61 crystals, our DFT code and VASP agreed within 0.05 eV on a centre and 1 point on a share nine times in ten, but another choice of orbitals often changes a share by 10 to 60% of itself, and typically moves a centre by 0.1 eV, or by 0.3 for an early metal's d and 0.7 for a metal's p."}, "notes": ["Our DFT code projects the states on free atoms' orbitals, made orthogonal by Löwdin's method, and our own script averages over energy, so counts and shares are approximate.", "A shell's centre is the mean energy of the middle 80% of its filled states, over all its element's atoms, and its marks are the means around their 10% and 90% points. Its count includes its share of the bonds, so a formally empty shell has one too.", "Energies are from the Fermi level, and states are counted down to −12 eV, or −17 for Ge 4s and Ge 4p. A shell may have gaps between its marks, so its centre is a mean and needn't be a level. Weight in a distant band can pull a mark far out, and the centre too.", "Densities of states are of both spins, and are converged to about 5%, except beside narrow peaks and in dips. Those at the Fermi level are averaged over about 0.1 eV, so beside a steep edge they take in its tail.", "The rest of the states lies in shells that aren't named, such as most elements' outer s, or in no orbital, as between the atoms. Most metals' empty p shells aren't projected on, so their neighbours' counts and shares take in part of that weight."], "values": {"filled_shells": {"Ni 3d": {"electrons_per_atom": 8.8, "centre_eV": -2.42, "lower_mark_eV": -4.1, "upper_mark_eV": -1.2}, "Ge 4s": {"electrons_per_atom": 1.5, "centre_eV": -8.86, "lower_mark_eV": -11.2, "upper_mark_eV": -3.8}, "Ge 4p": {"electrons_per_atom": 2.8, "centre_eV": -3.71, "lower_mark_eV": -7.7, "upper_mark_eV": -0.9}}, "states_at_the_fermi_level_per_eV_per_atom": 0.44, "mean_states_per_eV_per_atom_in_ranges_from_the_fermi_level": {"−1.5 to 0 eV": 0.69, "−0.3 to 0 eV": 0.46, "0 to 0.3 eV": 0.45, "0 to 1.5 eV": 0.35}, "shares_at_the_fermi_level_percent": {"Ni 3d": 52, "Ge 4p": 38, "Ge 4s": 5, "the rest": 4}, "states_at_the_fermi_level_per_eV_per_atom_of_its_element": {"Ni 3d": 0.46, "Ge 4s": 0.048, "Ge 4p": 0.34}}, "structure": {"cell": {"a": 3.609, "c": 4.879}, "sites": [["Ni", "2a", 0, 0, 0], ["Ge", "2c", "1/3", "2/3", 0.25]], "relaxed_in": "r²SCAN", "starting_structure": "a calculated one from the Alexandria database"}, "ground_state": {"method": "r²SCAN", "program": "our DFT code", "energy_above_hull_meV_per_atom": 28, "magnetic_order": "none"}, "notes_on_the_results": {"notes": ["Within 1.5 eV of the Fermi level the density of states, per eV and atom and averaged over about 0.1 eV, is highest (2.06) at −1.45 eV. Within 1.5 eV of the Fermi level it is lowest (0.28) at +1.00 eV.", "The remaining notes are on the crystal's structure and ground state.", "The crystal lies 28 meV per atom above another structure of this formula, a measured one (COD 9008935) in space group Pnma."]}, "run_times": {"this_property": ["Our DFT code, r²SCAN single point with density of states (4 atoms, 847 k-points, 6,174-point k-mesh for the density of states): 15 s on 4 vCPUs (AMD EPYC)."]}}